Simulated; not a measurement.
{"formula": "AgBiSCl2", "space_group": "Cmcm", "property": "point defect", "of": {"defect": "O on Cl's site"}, "method": {"name": "HSE06 supercell at one k-point, with the atoms held where r²SCAN left them after a search in PBEsol, and corrected for its size", "program": "VASP 6.6.1, with our DFT code for the band gap and the permittivities, and pydefect 0.10.1 for the correction"}, "notes": ["Charges from +1 to −1 were calculated, in a supercell of 50 atoms whose images lie 11.3 Å apart. There, at one mean-value k-point, away from Γ, VASP relaxed ten defect structures with PBEsol, and then, with r²SCAN, the best at each charge that the defect held. A relaxation stops, often at its first step in the second functional, once it is predicted to gain under 4 meV more in the first or 8 meV in the second, and that gain is counted. One that runs out of steps may have up to 50 meV left. The size correction (after Kumagai and Oba) uses a static permittivity taken as 14 to 166 by axis. In our DFT code's perturbation theory with r²SCAN a polar vibration is too near zero in frequency to fix the permittivity, and that vibration is taken as real and very soft.", "Only the nearest neighbours are listed, so longer bonds may be left out.", "The remaining notes are on the crystal's structure and ground state.", "r²SCAN puts Cu's and Ag's filled d levels too high, so such a compound's gap is typically 1 to 2 eV too narrow, and can close.", "With spin–orbit coupling a gap in r²SCAN is usually too narrow, so it needn't be nearer the real one than the gap without."], "caution": "Some of these results are doubtful; see the notes after them.", "values": {"host_band_gap_eV": 1.96, "stable_charges": null, "transition_levels": [{"charges": "0/-1", "above_valence_band_eV": null, "below_conduction_band_eV": null}]}, "structure": {"cell": {"a": 4.022, "b": 13.846, "c": 8.741}, "sites": [["Ag", "4a", 0, 0, 0], ["Bi", "4c", 0, 0.2911, 0.25], ["S", "4c", 0, 0.9186, 0.25], ["Cl", "8f", 0, 0.3427, 0.5614]], "relaxed_in": "r²SCAN", "starting_structure": "a measured one from the Crystallography Open Database"}, "ground_state": {"method": "r²SCAN", "program": "our DFT code", "energy_above_hull_meV_per_atom": 0, "magnetic_order": "none"}, "notes_on_the_results": {"notes": ["VASP then ran HSE06 on two of the defect's structures and on the perfect cell, with the atoms held. Those are the states that were stable in r²SCAN or might become so, and the hybrid hasn't tested any other charge. The valence-band top is the perfect cell's highest level, moved by r²SCAN's step from its k-point to the true top, and the gap of 2.0 eV is HSE06's by our DFT code. These values leave out spin–orbit coupling, which narrows the ground state's gap by 0.39 eV.", "The study in r²SCAN has these doubts. A hole traps itself beside it by 0.31 eV, and in the perfect crystal by perhaps 0.19 eV, so the defect hardly binds it, and the energy and levels at a charge of 0 aren't counted. The hybrid ran only on its structures, so a level beside a charge of 0 isn't settled here either.", "As the Fermi level rises through the gap, the defect's charge seems to go from 0 to −1. (0/−1) isn't settled: at a charge of 0, the study in r²SCAN, with self-interaction taken out, traps its hole, and the hybrid binds it less than that study does, and by under 0.6 eV if at all, on a structure from that study. It isn't known whether the defect can turn positive.", "Counting from the valence-band top, the study from r²SCAN's energies, in the same gap, has (0/−1) at 0.31 eV. That study's energy at a charge of 0 isn't plain r²SCAN's, whose self-interaction tends to spread a carrier. The trapped hole's energy is taken from its orbital, as calculated in the same structure without that carrier. Not all of that study's levels are settled.", "At a charge of −1, it has 3 Bi at 2.16 to 2.39 Å and 1 Cl at 3.16 Å, where Cl had 3 Bi at 2.81 to 3.19 Å, 2 Ag at 3.01 Å and 1 Cl at 3.30 Å (of which 2 Ag are now 3.81 Å away), and lies 0.8 Å off the site.", "With self-interaction taken out, the study in r²SCAN traps a hole 0.31 eV from the valence-band top, at a charge of 0. Methods can differ by half an eV or more on such a carrier, even on one structure.", "These further numbers aren't settled. A state at a charge of 0 isn't counted, since a carrier is bound less than in r²SCAN with its self-interaction taken out. If it is counted, then by HSE06's own states, at 0 and −1, (0/−1) lies 0.17 eV above the valence-band top. The energy of so spread a hole depends on the cell. At its one k-point, the perfect crystal's highest filled level lies 0.08 eV below the valence-band top, and the hole gains up to 0.11 eV by exchange with itself.", "No starting structure put a second hole into the first one's distortion, so a state with two may lie lower than any here, which would deepen its level or add one."], "on_the_method": {"known_error": "Only two deep acceptors' levels were checked, which were 0.06 and 0.13 eV deeper than measured."}}, "run_times": {"this_property": ["Our DFT code, r²SCAN single point, 2 runs (10 atoms): 8 s (40 k-points) and 18 s (162 k-points) on 4 vCPUs (AMD EPYC).", "Our DFT code, HSE06 single point with band energies (10 atoms, 81 k-points, bands at 2 k-points): 68 s on 16 vCPUs (AMD EPYC).", "Our DFT code, r²SCAN single point with band energies (10 atoms, 96 k-points, bands at 4 k-points): 12 s on 4 vCPUs (Intel Xeon).", "Our DFT code, r²SCAN DFPT Γ-point phonons, permittivity and Born charges with their ground state (10 atoms, 120 k-points, further k-points of its own for the field's response): 61 s on 16 vCPUs (AMD EPYC).", "Our DFT code, r²SCAN DFPT Γ-point phonons with their ground state (10 atoms, 400 k-points): 73 s on 16 vCPUs (AMD EPYC).", "pydefect, finite-size charge corrections, 17 runs: 2 to 3 s each on 4 vCPUs, summing to 37 s.", "Its runs, timed or not, include those on the perfect crystal, and the semilocal search for the defect's structures."]}}